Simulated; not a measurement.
{"title": "H* + H* → H₂(g), at a threefold atom at the trench's edge and the dimer atom that it bears (Ga–H and As–H) on GaAs(001)-β2(2×4)", "sort": "recombinative desorption", "process": "epitaxy on GaAs from the vapour, or its doping, pretreatment or contamination", "equation": "H* + H* → H₂(g)", "surface": "GaAs(001)-β2(2×4): two As dimers on top and one in a trench. It is clean but for the reacting site. The site is a threefold atom at the trench's edge and the dimer atom that it bears (Ga and As), which each bear H. In the equation, * marks a group on the surface.", "series": [{"series": "recombinative desorption, as the reaction changes (crystal: GaAs; face: (001)-β2(2×4); cover of the other sites: none; site: a threefold atom at the trench's edge and the dimer atom that it bears)", "what_changes": "the reaction", "here": "H* + H* → H₂(g), at a threefold atom at the trench's edge and the dimer atom that it bears (Ga–H and As–H)"}, {"series": "recombinative desorption, as the crystal changes (reaction: H* + H* → H₂(g); face: (001)-β2(2×4); cover of the other sites: none; site: a threefold atom at the trench's edge and the dimer atom that it bears)", "what_changes": "the crystal", "here": "GaAs, at a threefold atom at the trench's edge and the dimer atom that it bears (Ga–H and As–H)"}], "method": {"slab": "The slab has 7 atomic layers, and was built at the bulk's r²SCAN+rVV10 lattice constants. Its lowest two layers are held, as is the underside's ending of H on three dangling bonds in four. The top's reconstruction and cover were chosen, and weren't tested against others. For this record DFT relaxed all but the 56 held atoms of the slab's 126 (Ga₄₄As₅₆H₂₆), in a periodic cell of 15.97 by 15.97 Å at 90° (2.55 nm²) that is 22.5 Å high.", "dft": "Plane-wave PAW DFT in our DFT code, with a cutoff of 510 eV (around which the plane waves fade out), the single k-point (0.25, 0.25), Gaussian smearing of 0.02 eV and a dipole correction. Each gas is one molecule in a box, at the same cutoff. Structures were converged on r²SCAN+rVV10's own forces, to 0.03 eV/Å unless a doubt says otherwise, by our optimiser, in which a learned potential only chooses the next point. Each energy is then a single point with a search for lower electronic states, magnetic ones included. The values in HSE06-D3(BJ), rev-vdW-DF2, RPBE and ωB97M-V are such single points on r²SCAN+rVV10's structures, and not those methods' own minima or saddles. RPBE has no dispersion term, so can put a state that dispersion binds, as it does a large adsorbed molecule, far too high.", "search": "Paths were searched with the potential PET-MAD (PET-MAD-S 1.6, learned from r²SCAN without spin), with D3(BJ) added. From 1 choice of reacting atoms it relaxed 95 poses with the bonds half made, tried to climb from 1 of them to saddles, and drove the bonds from 10 other starts, and found 11 paths, repeats included. One of the lowest paths was then tried in DFT. Each saddle has a negative curvature in DFT, and was followed down on both sides. A lower path, or another reaction altogether, may exist.", "zero_point_terms": "They are harmonic, from the vibrations of 8 atoms at and around the reacting bonds, with all the others held. Each is for r²SCAN+rVV10's own states, and needn't suit a method whose value is between others."}, "known_errors": ["This sort of step missed our check against measurements. Against 6 measured barriers to the desorption of H₂ from Si, Ge and diamond, and of HCl and HBr from Ge, with zero-point terms added and the lowest of our mechanisms for each, r²SCAN+rVV10 was off by 0.33 eV on average (15% of their mean size), and too high in 4. On the same structures the error was 0.34 eV (15%) in HSE06-D3(BJ), 0.43 eV (19%) in rev-vdW-DF2, 0.49 eV (21%) in RPBE. Of 8 differences over 0.3 eV between those cases, r²SCAN+rVV10 had the right sign in 8, and was off by 0.63 eV (39%) on average. Most of the references rest on desorption peaks with an assumed prefactor, and are uncertain by about 15%. The largest misses, on diamond, are each for one mechanism. ", "In 94 random steps of this kind, a second search with two to four times the tries found a path more than 0.1 eV lower, or one with no barrier, in 6, where barriers averaged 1.0 eV. Six slower ones hadn't ended, and neither search can find a mechanism that wasn't among its routes.", "On our structures, mostly of non-metals, VASP's single points repeated 133 of r²SCAN+rVV10's barriers to 0.008 eV on average (1% of their mean size), and 159 reaction energies to 0.012 eV (1%). A finer k-mesh moved such values by under 0.01 eV on average (under 1%), and by 0.17 eV at most.", "Energies are electronic ones, extrapolated to no smearing, with no zero-point, thermal or entropy terms and no spin–orbit coupling. They hold for this slab and coverage, and the slab's size wasn't varied for this case."], "doubts": ["Some of these results are doubtful; see the notes after them."], "reacting_bonds": {"site_and_mechanism": "the two groups join and leave", "bonds_to_form": ["H125–H126"], "bonds_to_break": ["Ga14–H125", "As4–H126"]}, "outcome": "One saddle was found on the path.", "values": [{"quantity": "barrier", "definition": "The energy of the saddle less that of the surface before the step. The path itself starts 0.82 eV above the latter, and no barrier between those two was calculated.", "eV": {"r²SCAN+rVV10": 1.56, "HSE06-D3(BJ)": 1.66, "rev-vdW-DF2": 1.44, "RPBE": 1.45, "ωB97M-V": 1.91}, "agreement": "The slab's 4 methods with dispersion span 0.47 eV, or 30% of r²SCAN+rVV10's value.", "zero_point_term_to_add_eV": {"r²SCAN+rVV10": -0.09}}, {"quantity": "reverse barrier", "definition": "The energy of the saddle less that of the path's end.", "eV": {"r²SCAN+rVV10": 1.34, "HSE06-D3(BJ)": 1.39, "rev-vdW-DF2": 1.43, "RPBE": 1.49, "ωB97M-V": 1.59}, "agreement": "The slab's 4 methods with dispersion span 0.25 eV, or 19% of r²SCAN+rVV10's value.", "zero_point_term_to_add_eV": {"r²SCAN+rVV10": -0.03}}, {"quantity": "reaction energy", "definition": "The energy of the products apart less that of the surface before the step. It's negative where the step releases energy. The surface after is the lowest of 2 relaxed forms.", "eV": {"r²SCAN+rVV10": 0.3, "HSE06-D3(BJ)": 0.38, "rev-vdW-DF2": 0.07, "RPBE": -0.09, "ωB97M-V": 0.43}, "agreement": "The slab's 4 methods with dispersion agree on the sign, and span 0.36 eV, or 120% of r²SCAN+rVV10's value. RPBE, without dispersion, has the opposite sign to r²SCAN+rVV10.", "zero_point_term_to_add_eV": {"r²SCAN+rVV10": -0.12}}, {"quantity": "reaction energy before anything leaves", "definition": "The energy of the path's end less that of the surface before the step.", "eV": {"r²SCAN+rVV10": 0.23, "HSE06-D3(BJ)": 0.27, "rev-vdW-DF2": 0.01, "RPBE": -0.05, "ωB97M-V": 0.32}, "agreement": "The slab's 4 methods with dispersion agree on the sign, and span 0.31 eV, or 135% of r²SCAN+rVV10's value. RPBE, without dispersion, has the opposite sign to r²SCAN+rVV10.", "zero_point_term_to_add_eV": {"r²SCAN+rVV10": -0.07}}, {"quantity": "desorption energy of what leaves", "definition": "The energy of the products apart less that of the path's end. It includes the surface's relaxation afterwards, and no barrier to it was searched for.", "eV": {"r²SCAN+rVV10": 0.07, "HSE06-D3(BJ)": 0.11, "rev-vdW-DF2": 0.06, "RPBE": -0.05, "ωB97M-V": 0.11}, "agreement": "The slab's 4 methods with dispersion agree on the sign, and span 0.05 eV. RPBE, without dispersion, has the opposite sign to r²SCAN+rVV10.", "zero_point_term_to_add_eV": {"r²SCAN+rVV10": -0.06}}], "rate_constants": {"about": "log₁₀ of rates in s⁻¹ over one saddle at one site, by harmonic transition-state theory. Each takes its method's energies, and r²SCAN+rVV10's quantum vibrations of the atoms that the zero-point terms cover, with those under 50 cm⁻¹ raised to that. The spread is that of the methods with dispersion. It isn't the whole error, since tunnelling, other paths, anharmonic motion and the other atoms' entropy are left out. None is given where a barrier is too low for the theory, or from a molecule that the method binds by under 3kT. They haven't been checked against measurements, and aren't rates of growth or etching.", "tables": [{"of": "From the surface before the step over the saddle.", "rates": [{"celsius": 400, "log10_per_second": {"r²SCAN+rVV10": 2.1, "HSE06-D3(BJ)": 1.4, "rev-vdW-DF2": 3.0, "RPBE": 3.0, "ωB97M-V": -0.5}, "spread_in_decades": 3.5}, {"celsius": 550, "log10_per_second": {"r²SCAN+rVV10": 4.2, "HSE06-D3(BJ)": 3.6, "rev-vdW-DF2": 4.9, "RPBE": 4.9, "ωB97M-V": 2.0}, "spread_in_decades": 2.9}, {"celsius": 700, "log10_per_second": {"r²SCAN+rVV10": 5.6, "HSE06-D3(BJ)": 5.1, "rev-vdW-DF2": 6.2, "RPBE": 6.2, "ωB97M-V": 3.8}, "spread_in_decades": 2.4}]}]}, "states": {"about": "All of these are r²SCAN+rVV10's, unless a key names another method. An atom's number is its place in the cell, and a bonded neighbour is any atom within about 1.3 times the sum of the covalent radii, which at a saddle can be a mere contact. Energies count from the surface before the step, with any arriving gas far away. An imaginary wavenumber is from DFT's curvature along a direction that the optimiser's model gave, so its size is a lower limit. Stiff vibrations are the harmonic ones above 1300 cm⁻¹, of the atoms around the reacting bonds alone. Bader's charges are left out where their basins were doubtful, and on a slab with covalent bonds between like atoms, where their signs can mislead. Löwdin's are on another scale, and are too positive by the electrons that their orbitals miss, as their mean shows. A slab's gap and edges are those of the whole thin slab at its k-points, surface states and underside included, so they aren't the material's own. Those points omit Γ, so they can overstate even the slab's gap, and serve only to compare states. Where a molecule has no bound empty level, its LUMO is a state of its box. The dipole is the whole cell's, and is positive where its positive end is on top.", "in_order": [{"state": "the surface before the step", "is": "a minimum", "energy_eV": 0.0, "lengths_Å": {"H125–H126": 3.72, "Ga14–H125": 1.55, "As4–H126": 1.51}, "stiff_vibrations_per_cm": [1956, 2194], "bonded_neighbours_Å": {"As4": "H126 1.51, As6 2.49, Ga14 2.50, Ga13 2.50", "Ga14": "H125 1.55, As31 2.45, As27 2.49, As4 2.50", "H125": "Ga14 1.55", "H126": "As4 1.51"}, "loewdin_charges_e": {"As4": 0.16, "Ga14": 0.14, "H125": -0.07, "H126": 0.05, "mean of all atoms": 0.03}, "gap_eV": {"r²SCAN+rVV10": 1.56, "HSE06-D3(BJ)": 2.0}, "band_edges_from_the_vacuum_eV": {"r²SCAN+rVV10": {"highest_filled": -5.22, "lowest_empty": -3.66}, "HSE06-D3(BJ)": {"highest_filled": -5.44, "lowest_empty": -3.44}}, "dipole_e_Å": -0.66}, {"state": "the path's start", "is": "a minimum", "energy_eV": 0.82, "lengths_Å": {"H125–H126": 2.81, "Ga14–H125": 1.54, "As4–H126": 1.58}, "other_bonds_since_the_reactants": "Ga14–H126 formed, and As4–Ga14 parted"}, {"state": "the saddle", "is": "a saddle", "energy_eV": 1.56, "lengths_Å": {"H125–H126": 1.2, "Ga14–H125": 1.69, "As4–H126": 1.8}, "angles_deg": {"Ga14–H125–H126": 75, "As4–H126–H125": 158}, "imaginary_wavenumber_per_cm": 1204, "stiff_vibrations_per_cm": [1581], "bonded_neighbours_Å": {"As4": "H126 1.80, As6 2.49, Ga13 2.53, Ga14 2.62", "Ga14": "H125 1.69, H126 1.79, As31 2.40, As27 2.46, As4 2.62", "H125": "Ga14 1.69", "H126": "Ga14 1.79, As4 1.80"}, "loewdin_charges_e": {"As4": -0.07, "Ga14": 0.18, "H125": -0.04, "H126": 0.15, "mean of all atoms": 0.03}, "gap_eV": {"r²SCAN+rVV10": 1.57, "HSE06-D3(BJ)": 2.01}, "dipole_e_Å": -0.82}, {"state": "the path's end", "is": "a minimum", "energy_eV": 0.23, "lengths_Å": {"H125–H126": 0.75, "Ga14–H125": 2.96, "As4–H126": 3.69}, "stiff_vibrations_per_cm": [4346], "bonded_neighbours_Å": {"As4": "Ga14 2.39, Ga13 2.52, As6 2.51", "Ga14": "As4 2.39, As31 2.41, As27 2.46", "H125": "H126 0.75", "H126": "H125 0.75"}, "loewdin_charges_e": {"As4": -0.04, "Ga14": 0.22, "H125": 0.05, "H126": 0.04, "mean of all atoms": 0.03}, "gap_eV": {"r²SCAN+rVV10": 1.58, "HSE06-D3(BJ)": 2.02}, "dipole_e_Å": -0.82}, {"state": "the surface after the step", "is": "a minimum", "bonded_neighbours_Å": {"As4": "Ga14 2.39, Ga13 2.52, As6 2.51", "Ga14": "As4 2.39, As31 2.41, As27 2.46"}, "loewdin_charges_e": {"As4": -0.03, "Ga14": 0.23, "mean of all atoms": 0.03}, "gap_eV": {"r²SCAN+rVV10": 1.58, "HSE06-D3(BJ)": 2.01}, "band_edges_from_the_vacuum_eV": {"r²SCAN+rVV10": {"highest_filled": -5.35, "lowest_empty": -3.77}, "HSE06-D3(BJ)": {"highest_filled": -5.57, "lowest_empty": -3.55}}, "dipole_e_Å": -0.85}, {"state": "the leaving gas", "is": "a molecule of H₂", "lengths_Å": {"H125–H126": 0.74}, "stiff_vibrations_per_cm": [4429], "bonded_neighbours_Å": {"H125": "H126 0.74", "H126": "H125 0.74"}, "loewdin_charges_e": {"H125": 0.04, "H126": 0.04, "mean of all atoms": 0.04}, "homo_lumo_gap_eV": {"r²SCAN+rVV10": 10.91, "HSE06-D3(BJ)": 11.48}}]}, "structures": {"about": "Positions in Å of the reacting groups and the atoms that hold them, with the vacuum along +z. The slab is periodic in its plane, so two bonded atoms may be printed a cell apart. The minima and saddles are r²SCAN+rVV10's.", "the path's start": "As4 7.88 6.82 15.66; As6 7.95 9.31 15.63; Ga13 5.95 6.23 14.15; Ga14 10.36 6.04 13.90; As27 10.10 3.92 12.71; As31 10.16 7.97 12.43; H125 11.30 6.12 15.12; H126 8.65 6.57 14.31", "the saddle": "As4 7.95 6.79 15.60; As6 8.02 9.28 15.64; Ga13 6.03 6.17 14.06; Ga14 9.78 6.13 13.85; As27 10.07 3.96 12.75; As31 10.14 8.03 12.42; H125 10.80 6.19 15.19; H126 9.70 6.40 15.62", "the path's end": "As4 8.03 6.72 15.61; As6 8.02 9.23 15.62; Ga13 6.08 6.19 14.10; Ga14 9.48 6.13 13.80; As27 10.08 3.98 12.77; As31 10.14 7.99 12.42; H125 12.19 6.25 14.97; H126 11.70 6.34 15.53"}, "notes_on_the_results": {"doubts": ["The path's start lies 0.82 eV above the surface before the step. No path up to it was converged, so a higher saddle may lie there."]}, "run_times": ["relaxations with the learned potential PET-MAD and D3(BJ) (126 atoms): 38 s on 8 vCPUs (Intel Xeon).", "search for the step's paths with the learned potential PET-MAD and D3(BJ) (126 atoms): 594 s on 16 vCPUs (Intel Xeon).", "r²SCAN+rVV10 relaxation in our DFT code, with the learned potential PET-MAD choosing the steps, 3 runs (124 to 126 atoms): 107 to 179 s each on 16 vCPUs (AMD EPYC, Intel Xeon 6975P-C).", "r²SCAN+rVV10 single point in our DFT code, with a search for lower electronic states, 7 runs (124 to 126 atoms): 198 to 865 s each on 16 vCPUs (AMD EPYC, Intel Xeon, Intel Xeon Platinum 8375C).", "r²SCAN+rVV10 search for saddles and their ends in our DFT code, with the learned potential PET-MAD choosing the steps (126 atoms): 5,199 s on 16 vCPUs (Intel Xeon).", "r²SCAN+rVV10 relaxation of a molecule in our DFT code, with the learned potential PET-MAD choosing the steps (2 atoms): 21 s on 8 vCPUs (AMD EPYC).", "r²SCAN+rVV10 single point of a molecule in our DFT code, with a search for lower electronic states (2 atoms): 31 s on 8 vCPUs (AMD EPYC).", "rev-vdW-DF2 single point of a molecule in our DFT code, with a search for lower electronic states (2 atoms): 14 s on 8 vCPUs (AMD EPYC).", "RPBE single point of a molecule in our DFT code, with a search for lower electronic states (2 atoms): 9 s on 8 vCPUs (AMD EPYC).", "HSE06-D3(BJ) single point of a molecule in our DFT code, with a search for lower electronic states (2 atoms): 15 s on 8 vCPUs (AMD EPYC).", "ωB97M-V single point of a molecule in our DFT code, with a search for lower electronic states (2 atoms): 41 s on 8 vCPUs (AMD EPYC).", "rev-vdW-DF2 single point in our DFT code, with a search for lower electronic states (126 atoms): 260 s on 16 vCPUs (AMD EPYC).", "RPBE single point in our DFT code, with a search for lower electronic states (126 atoms): 262 s on 16 vCPUs (AMD EPYC 9755).", "HSE06-D3(BJ) single point in our DFT code, with a search for lower electronic states (126 atoms): 5,540 s on 16 vCPUs (Intel Xeon).", "a run of our DFT code that needed more memory, 2 runs (124 to 126 atoms): 2,069 to 2,475 s each on 16 vCPUs (AMD EPYC 9755, Intel Xeon 6975P-C).", "ωB97M-V single point in our DFT code, with a search for lower electronic states (126 atoms): 3,165 s on 32 vCPUs (Intel Xeon).", "rev-vdW-DF2 single points on 3 structures in our DFT code, with a search for lower electronic states (126 atoms): 414 s on 16 vCPUs (AMD EPYC).", "RPBE single points on 3 structures in our DFT code, with a search for lower electronic states (126 atoms): 560 s on 16 vCPUs (AMD EPYC).", "HSE06-D3(BJ) single points on 3 structures in our DFT code, with a search for lower electronic states (126 atoms): 5,141 s on 16 vCPUs (AMD EPYC).", "ωB97M-V single points on 3 structures in our DFT code, with a search for lower electronic states (126 atoms): 8,450 s on 32 vCPUs (Intel Xeon).", "r²SCAN+rVV10 force constants by finite differences in our DFT code, 4 runs (124 to 126 atoms): 870 to 2,041 s each on 16 vCPUs (AMD EPYC, Intel Xeon).", "r²SCAN+rVV10 force constants by finite differences in our DFT code (2 atoms): 30 s on 8 vCPUs (AMD EPYC)."]}